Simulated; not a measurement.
{"series": "Guests making the same hops into vacancies of amorphous Ti₄₂C₁₇N₄₁, in which only the guest changes", "guest": "K", "host": "amorphous Ti₄₂C₁₇N₄₁", "what": "One K atom on a site of Ti, hopping into a vacancy of that site's element beside it. A real glass needn't diffuse by vacancies, which can close up, above all when it's warm.", "method": "Plane-wave PAW DFT in our DFT code, in neutral cells at the host's own lattice, with a Gaussian smearing of 0.1 eV and no vibrational terms. r²SCAN relaxed the atoms to about 0.025 eV/Å, and ran climbing-image elastic bands to 0.06, at the one k-point (¼, ¼, ¼) and without the program's default test that a top has only one unstable direction. Its energies are single points with a search for lower electronic states, on a shifted 2×2×2 mesh, with a smooth cutoff centred on 510 eV, and are extrapolated to no smearing. PBEsol and RPBE have the same structures, scaled to the host's volume in that functional, with no relaxation or search of their own, so a very low barrier can come out negative. They start from r²SCAN's state, or for a foreign guest from V to Ni afresh, with a moment on it.", "search": "The learned potential PET-MAD-S 1.6 tried 24 random vacancies, each with up to three of its nearest like atoms. 22 stayed open at both ends of a hop with a barrier, and each took its easiest such hop. r²SCAN ran 12 of them for the host's own atom, and these are among those that it confirmed. So they aren't a fair sample of all its sites, and probably favour that atom over a guest. A guest starts from that atom's band. The potential also relaxed three bowed paths for it, and r²SCAN ran the lowest that went another way, if that was about as low. Other neighbours' hops, and the vacancy's way back round the guest, weren't tried.", "definitions": "The substitution energy is that of exchanging a host atom for the guest, with both elements as reservoirs. It and the binding count from any lower state to which the host relaxed once its atom was put back (host_settled_by_eV). A vacancy's formation energy is against its own element too. The binding is positive where the guest makes the vacancy cheaper to form. The barrier is the path's top over its start. The activation over the host's own atom is the guest's barrier, less that atom's on the same hop and less the binding. An element's reference is its crystal, relaxed in each functional: body-centred cubic K; hexagonal close-packed Ti. A rate is (kT/h) exp(−barrier/kT), with that prefactor assumed, for a guest that is already at the start. It ignores the hop back, and so is no rate of diffusion. Neighbours lie within 0.45 Å of the sum of the two covalent radii. Charges and volumes are Bader's, and are null where the program warned of unstable basins at or beside the guest, and for Be, whose charges proved erratic. Moments are Hirshfeld's, and in a host that is otherwise no magnet a small one on the cell alone may be an artefact. atoms_near lists those within 3.6 Å of the guest, by their x, y and z from it in Å. band is at the one k-point, and gives each image's distance of the guest from its start in Å, and its energy in eV. Of the other bands, an unfinished one was usually stopped as too high, so its top is no saddle, and one to no well ends under 0.05 eV below its top. band's_warnings are the program's own codes. estimated_change_at_a_relaxed_volume_eV comes from the pressures and the bulk modulus, and isn't included in any value.", "lab_check": "This sort of host hasn't been checked. In metallic glasses, changes between guests in the main method's mean activation over the host's own atom missed those in measured activation energies of diffusion by 105% of their size.", "known_errors": "Sites differ, and one guest's barriers in one host scatter by a median 60% of their mean. A missed path leaves a barrier too high. Twice as many bowed paths from another seed moved 48 barriers by a mean of 0.000 eV (0.0% of their mean size). Going from the one k-point to the mesh moved 1309 barriers of voids and vacancies by a mean of 0.05 eV (5% of their mean size), and a 3×3×3 mesh then moved 16 voids' barriers by a mean of 0.02 eV (1% of their mean size). VASP's r²SCAN, on the same structures, differed from 23 barriers by a mean of 0.005 eV (0.5% of their mean size). The test of a top's order left 13 voids' barriers unchanged, 12 of them in metallic glasses. Three more, in trial cells of nitrides, gave no comparison, as the repeat found a lower start. No larger cell was tried.", "the_host": {"cells": "3 periodic cells with no surface, chosen from four or five for a low energy and no strong Bragg peak, though so small a cell can be partly ordered or demixed. Learned potentials quenched them from the melt (NEP89, under 1 GPa, at about 100 K/ps; PET-MAD-S 1.6 at about 800 K/ps), with springs to keep hot anions from pairing. The learned PET-MAD-S 1.6 annealed each briefly and kept whichever of 380 or more local disturbances, swaps of unlike atoms among them, lowered it, and r²SCAN relaxed it to about zero stress. Such a glass can still settle further, and a deposited film can be more porous, less pure or crystalline.", "atoms_in_a_cell": {"C": 20, "N": 50, "Ti": 50}, "in_r²SCAN_without_spin": {"density_g_cm3": 4.28, "one_cell's_rough_bulk_modulus_GPa": 150, "states_at_the_Fermi_level_per_eV_and_atom": 0.25, "mean_Bader_charges_e": {"C": -0.75, "N": -1.59, "Ti": 1.89}}}, "over_the_hops": {"on_Ti_sites": {"substitution_energy_eV": {"count": 4, "mean": {"r²SCAN": 5.38, "PBEsol": 5.51, "RPBE": 5.29}, "r²SCAN's_range": [4.63, 5.96], "r²SCAN's_standard_error": 0.28, "methods'_agreement_beyond_0.05_eV": {"on_each_member's_sign": {"agree": 4, "disagree": 0}, "on_each_pair's_order": {"agree": 6, "disagree": 0}}}, "binding_to_the_vacancy_eV": {"count": 1, "mean": {"r²SCAN": 0.98, "PBEsol": 0.79, "RPBE": 1.03}, "methods'_agreement_beyond_0.05_eV": {"on_each_member's_sign": {"agree": 1, "disagree": 0}}}, "barrier_eV": {"count": 1, "mean": {"r²SCAN": 1.73, "PBEsol": 1.44, "RPBE": 1.6}, "methods'_agreement_beyond_0.05_eV": {"on_each_member's_sign": {"agree": 1, "disagree": 0}}}, "activation_over_the_host's_own_atom_eV": {"count": 1, "mean": {"r²SCAN": -0.95, "PBEsol": -1.0, "RPBE": -1.0}, "methods'_agreement_beyond_0.05_eV": {"on_each_member's_sign": {"agree": 1, "disagree": 0}}}}}, "hops": [{"hop": 1, "cell": 1, "between_sites_of": "Ti", "doubts": ["Some of these results are doubtful; see the notes after them."], "barrier_eV": {"r²SCAN": 1.73, "PBEsol": 1.44, "RPBE": 1.6}, "substitution_energy_eV": {"r²SCAN": 5.3, "PBEsol": 5.48, "RPBE": 5.15}, "binding_to_the_vacancy_eV": {"r²SCAN": 0.98, "PBEsol": 0.79, "RPBE": 1.03}, "activation_over_the_host's_own_atom_eV": {"r²SCAN": -0.95, "PBEsol": -1.0, "RPBE": -1.0}, "barrier_of_the_host's_own_atom_eV": {"r²SCAN": 1.7, "PBEsol": 1.65, "RPBE": 1.57}, "vacancy's_formation_energy_with_no_guest_eV": {"r²SCAN": 4.59, "PBEsol": 5.22, "RPBE": 3.99}, "log10_of_the_hop's_rate_per_s": {"100 °C": {"r²SCAN": -10.5, "PBEsol": -6.6, "RPBE": -8.7, "spread": 3.9}, "400 °C": {"r²SCAN": 0.2, "PBEsol": 2.4, "RPBE": 1.2, "spread": 2.2}}, "in_r²SCAN": {"with_no_vacancy": {"distance_from_the_site_Å": 0.7, "neighbours": {"C": {"count": 1, "shortest_Å": 2.69, "mean_Å": 2.69}, "N": {"count": 6, "shortest_Å": 2.4, "mean_Å": 2.61}, "Ti": {"count": 9, "shortest_Å": 2.66, "mean_Å": 3.18}}, "charge_e": 0.71, "volume_Å³": 14.1, "moment_μB": 0.0}, "at_the_start": {"neighbours": {"C": {"count": 1, "shortest_Å": 2.56, "mean_Å": 2.56}, "N": {"count": 6, "shortest_Å": 2.5, "mean_Å": 2.71}, "Ti": {"count": 9, "shortest_Å": 2.89, "mean_Å": 3.39}}, "charge_e": 0.76, "volume_Å³": 15.3, "moment_μB": 0.0, "cell's_moment_μB": 0.8}, "at_the_top": {"neighbours": {"C": {"count": 2, "shortest_Å": 2.3, "mean_Å": 2.74}, "N": {"count": 4, "shortest_Å": 2.33, "mean_Å": 2.55}, "Ti": {"count": 10, "shortest_Å": 2.72, "mean_Å": 3.43}}, "charge_e": 0.74, "volume_Å³": 15.5, "moment_μB": 0.0}, "moving_most_across_the_top": "the guest", "jump_Å": 3.07, "neighbours_left_behind": 9, "other_atoms_that_moved_over_1_Å": ["Ti 1.2"], "band": [[0.0, 0.0], [0.3, 0.29], [1.7, 1.68], [2.5, 1.26], [2.9, 1.09], [3.0, 1.3], [3.1, 1.37]], "band's_warnings": ["neb_end_point"], "other_bands'_tops_eV": ["1.68"], "moved_with_spin": false, "rise_in_the_cell's_pressure_from_start_to_top_GPa": -0.26, "estimated_change_at_a_relaxed_volume_eV": {"barrier": 0.06}}, "notes_on_the_results": {"doubts": ["At the start, a host atom lies over 1 Å from its place in the hop of the host's own atom."]}}, {"hop": 2, "cell": 2, "between_sites_of": "Ti", "no_barrier": "From both sites the guest relaxed to within 1 Å of one place, so it makes no hop between them.", "no_binding": "The guest's places with and without the vacancy are 1.4 Å apart, so the difference between two sites might count as binding.", "doubts": ["At the start, the guest lies over 1 Å from its place in the hop of the host's own atom."], "substitution_energy_eV": {"r²SCAN": 5.96, "PBEsol": 6.05, "RPBE": 5.87}, "barrier_of_the_host's_own_atom_eV": {"PBEsol": 1.84, "RPBE": 1.67}, "vacancy's_formation_energy_with_no_guest_eV": {"r²SCAN": 3.32, "PBEsol": 3.8, "RPBE": 2.87}, "in_r²SCAN": {"with_no_vacancy": {"distance_from_the_site_Å": 0.7, "neighbours": {"C": {"count": 1, "shortest_Å": 2.61, "mean_Å": 2.61}, "N": {"count": 6, "shortest_Å": 2.4, "mean_Å": 2.6}, "Ti": {"count": 13, "shortest_Å": 2.86, "mean_Å": 3.38}}, "charge_e": 0.7, "volume_Å³": 13.7, "moment_μB": 0.0}, "at_the_start": {"neighbours": {"C": {"count": 1, "shortest_Å": 2.89, "mean_Å": 2.89}, "N": {"count": 7, "shortest_Å": 2.36, "mean_Å": 2.69}, "Ti": {"count": 12, "shortest_Å": 2.97, "mean_Å": 3.43}}, "charge_e": 0.73, "volume_Å³": 14.5, "moment_μB": 0.0}}}, {"hop": 3, "cell": 2, "between_sites_of": "Ti", "no_barrier": "From both sites the guest relaxed to within 1 Å of one place, so it makes no hop between them.", "no_binding": "The guest's places with and without the vacancy are 1.7 Å apart, so the difference between two sites might count as binding.", "doubts": ["At the start, the guest lies over 1 Å from its place in the hop of the host's own atom."], "substitution_energy_eV": {"r²SCAN": 5.62, "PBEsol": 5.86, "RPBE": 5.62}, "barrier_of_the_host's_own_atom_eV": {"r²SCAN": 0.81, "PBEsol": 0.87, "RPBE": 0.83}, "vacancy's_formation_energy_with_no_guest_eV": {"r²SCAN": 4.2, "PBEsol": 4.57, "RPBE": 3.5}, "in_r²SCAN": {"with_no_vacancy": {"distance_from_the_site_Å": 0.5, "neighbours": {"C": {"count": 2, "shortest_Å": 2.59, "mean_Å": 2.68}, "N": {"count": 6, "shortest_Å": 2.38, "mean_Å": 2.62}, "Ti": {"count": 10, "shortest_Å": 2.71, "mean_Å": 3.11}}, "charge_e": 0.62, "volume_Å³": 13.1, "moment_μB": 0.0}, "at_the_start": {"neighbours": {"C": {"count": 1, "shortest_Å": 2.45, "mean_Å": 2.45}, "N": {"count": 7, "shortest_Å": 2.42, "mean_Å": 2.79}, "Ti": {"count": 11, "shortest_Å": 2.77, "mean_Å": 3.44}}, "charge_e": 0.72, "volume_Å³": 15.2, "moment_μB": 0.0, "atoms_near": "N -0.43 1.42 1.91; C 0.83 -1.71 -1.55; N 1.28 -2.22 -0.56; N -0.38 -1.74 1.94; N -2.60 0.84 -0.11; Ti 0.28 -0.09 -2.75; N 2.62 0.89 0.53; Ti 1.39 2.09 1.60; Ti -1.44 -0.11 2.72; N 1.64 1.34 -2.27; N -0.99 1.58 -2.58; Ti -1.96 2.28 1.21; Ti -0.65 -3.18 0.48; Ti 0.31 2.80 -1.78; Ti -2.66 0.47 -2.08"}}}, {"hop": 4, "cell": 3, "between_sites_of": "Ti", "no_barrier": "From both sites the guest relaxed to within 1 Å of one place, so it makes no hop between them.", "left_the_site": "With no vacancy beside it, the guest slid 2.1 Å off the site.", "no_binding": "The guest's places with and without the vacancy are 3.8 Å apart, so the difference between two sites would count as binding.", "doubts": ["At the start, the guest lies over 1 Å from its place in the hop of the host's own atom."], "substitution_energy_eV": {"r²SCAN": 4.63, "PBEsol": 4.64, "RPBE": 4.53}, "barrier_of_the_host's_own_atom_eV": {"r²SCAN": 1.29, "PBEsol": 1.15, "RPBE": 1.25}, "vacancy's_formation_energy_with_no_guest_eV": {"r²SCAN": 3.02, "PBEsol": 3.43, "RPBE": 2.49}, "in_r²SCAN": {"with_no_vacancy": {"distance_from_the_site_Å": 2.1, "neighbours": {"C": {"count": 3, "shortest_Å": 2.4, "mean_Å": 2.68}, "N": {"count": 6, "shortest_Å": 2.53, "mean_Å": 2.71}, "Ti": {"count": 11, "shortest_Å": 2.8, "mean_Å": 3.36}}, "charge_e": 0.69, "volume_Å³": 14.1, "moment_μB": 0.0}, "at_the_start": {"neighbours": {"C": {"count": 2, "shortest_Å": 2.49, "mean_Å": 2.71}, "N": {"count": 7, "shortest_Å": 2.28, "mean_Å": 2.73}, "Ti": {"count": 10, "shortest_Å": 2.92, "mean_Å": 3.34}}, "charge_e": 0.73, "volume_Å³": 14.5, "moment_μB": 0.0}}}], "run_times": ["r²SCAN relaxations and elastic bands in our DFT code, for a hop into a vacancy, 4 runs (119 atoms): 29 to 48 s each on one H200.", "searches for lower electronic states, and single points in r²SCAN, PBEsol and RPBE, in our DFT code, 7 runs (119 to 120 atoms): 31 to 98 s each on one H200.", "a search for paths on the learned potential PET-MAD-S 1.6, 4 runs (119 atoms): 119 to 830 s each on 4 vCPUs (AMD EPYC).", "r²SCAN relaxations and elastic bands in our DFT code, for a hop into a vacancy, 4 runs (119 atoms): 17 to 95 s each on one H100.", "searches for lower electronic states, and single points in r²SCAN, PBEsol and RPBE, in our DFT code, 8 runs (119 to 120 atoms): 29 to 98 s each on one H100.", "r²SCAN relaxations in our DFT code, of a guest on the host's site, 4 runs (120 atoms): 108 to 481 s each on 8 vCPUs (AMD EPYC, Intel Xeon).", "r²SCAN relaxation of an element's crystal in our DFT code, 2 runs (1 to 2 atoms): 8 to 12 s each on 8 vCPUs (AMD EPYC).", "PBEsol relaxation of an element's crystal in our DFT code, 2 runs (1 to 2 atoms): 7 to 8 s each on 8 vCPUs (AMD EPYC).", "RPBE relaxation of an element's crystal in our DFT code, 2 runs (1 to 2 atoms): 8 s each on 8 vCPUs (AMD EPYC)."]}